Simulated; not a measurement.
{"formula": "Cs2KScBr6", "space_group": "Fm-3m", "property": "relaxed structure and formation energy", "method": {"name": "r²SCAN+rVV10", "program": "dft"}, "notes": ["A learned potential took the relaxation's first steps, and DFT finished it. No distortion of lower symmetry was looked for, except any that an order of spins or orbitals brings, so the crystal may be unstable against one.", "The hull is built from a list of measured and predicted phases of these elements, in the same method. Most of those were relaxed by a learned potential and then loosely by DFT, which in a few left the potential's cell as it was.", "In our tests the cohesive energies of 22 transition metals missed by 0.4 eV per atom on average, and a compound carries its elements' errors in proportion.", "The formation energy is relative to bcc Cs, bcc K, hcp Sc (ferromagnetic in r²SCAN+rVV10, unlike the real metal; the moments lower that metal by about 40 meV per Sc atom) and solid Br₂.", "Our list of phases has no other structure of this formula, so none was compared.", "The relaxed crystal is itself among the listed phases, one from the Materials Project.", "The gap of a halide in r²SCAN+rVV10 is typically 25 to 35% too narrow, by our tests."], "values": {"formation_energy_eV_per_atom": -2.045, "energy_above_hull_meV_per_atom": 14, "cohesive_energy_eV_per_atom": 3.6, "band_gap_eV": 3.7, "gap_is_direct": false, "least_direct_gap_eV": 3.72, "density_g_per_cm3": 3.75, "volume_Å3_per_atom": 36.76, "magnetic_order": "none", "dimensions_of_bonding": 3, "is_polar": false, "nearest_neighbours_Å": {"Sc–Br": 2.63, "K–Br": 3.05, "Cs–Br": 4.03}, "neighbours": {"Cs": "12 Br at 4.03 Å [CsBr₁₂ cuboctahedron]", "K": "6 Br at 3.05 Å [KBr₆ octahedron]", "Sc": "6 Br at 2.63 Å [ScBr₆ octahedron]", "Br": "1 Sc at 2.63 Å, 1 K at 3.05 Å and 4 Cs at 4.03 Å"}, "lowest_mixture_of_other_formulas": [{"formula": "Cs3Sc2Br9", "space_group": "P6_3/mmc", "share_of_atoms": 0.7, "formation_energy_eV_per_atom": -2.08, "structure_is_from": "the Materials Project"}, {"formula": "KBr", "space_group": "Fm-3m", "share_of_atoms": 0.2, "formation_energy_eV_per_atom": -1.979, "structure_is_from": "the Materials Project"}, {"formula": "CsBr", "space_group": "Pm-3m", "share_of_atoms": 0.1, "formation_energy_eV_per_atom": -2.06, "structure_is_from": "the Materials Project"}], "energy_above_that_mixture_meV_per_atom": 14}, "structure": {"cell": {"a": 11.372}, "sites": [["Cs", "8c", 0.25, 0.25, 0.25], ["K", "4a", 0, 0, 0], ["Sc", "4b", 0.5, 0.5, 0.5], ["Br", "24e", 0.2686, 0, 0]], "relaxed_in": "r²SCAN+rVV10", "before_relaxation": {"source": "a calculated one from the Materials Project", "space_group": "Fm-3m", "cell": {"a": 11.671}, "sites": [["Cs", "8c", 0.25, 0.25, 0.25], ["K", "4a", 0, 0, 0], ["Sc", "4b", 0.5, 0.5, 0.5], ["Br", "24e", 0.2715, 0, 0]]}}, "notes_on_the_results": {"notes": ["No moments survive from a start with parallel spins.", "The band gap is indirect, from Γ to X. The least direct gap lies at X."], "on_the_method": {"known_error": "On compounds with a large volume per atom in our tests, it missed measured formation enthalpies by 0.06 eV per atom and volumes by 1.7% on average. Its competing phases and elements may have used any of our builds. Put on one zero, their energies agreed within 0.13 meV per atom in nine of ten, but about one magnetic run in fifty ended in another state."}}, "run_times": {"relaxation_and_ground_state": ["The learned potential PET-MAD, first guess at the structure, which DFT may not use (10 atoms): 13 s on 4 vCPUs (AMD EPYC).", "r²SCAN+rVV10 single point (10 atoms, 3×3×3 k-mesh, spin-polarised): 13 s on 4 vCPUs (Intel Xeon).", "r²SCAN+rVV10 relaxation (10 atoms, 3×3×3 k-mesh, 5 steps): 8 s on 4 vCPUs (AMD EPYC).", "r²SCAN+rVV10 relaxation (10 atoms, 5×5×5 k-mesh, 2 steps): 5 s on 16 vCPUs (AMD EPYC).", "r²SCAN+rVV10 single point with band energies, 2 runs (10 atoms, 3×3×3 k-mesh): 6 s (bands at 11 k-points) and 8 s (bands at 22 k-points) on 4 vCPUs (AMD EPYC).", "Together these used 4.5 vCPU-minutes."]}}